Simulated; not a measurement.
{"formula": "La2Rh3Bi5", "space_group": "Cmc2_1", "property": "electric field gradients and quadrupole couplings", "method": {"name": "r²SCAN+rVV10", "program": "dft", "known_error": "In our tests on 74 crystals, 83 quadrupole couplings of various elements lay typically 10% from the measured ones, and within 25% four times in five, though small ones can be far off."}, "notes": ["The gradients are for atoms at rest. Vzz is the tensor's principal value of largest size. A coupling is the size of eQVzz/h, for the isotope's tabulated quadrupole moment Q (Stone, IAEA, INDC(NDS)-0833, 2021, and for Bi arXiv:2503.19488). A site's number counts its element's sites in the structure's order. The gradients are calculated with harder PAW data than usual, which can change the gradients at elements other than Bi by about a tenth.", "Spin–orbit coupling is left out, which can move the gradients at and beside Bi. In our tests it moved some heavy elements' by next to nothing, and Bi's in Bi₂Se₃ by over half."], "caution": "Some of these results are doubtful; see the notes after them.", "structure": {"cell": {"a": 4.708, "b": 27.222, "c": 7.611}, "sites": [["La", "4a", 0, 0.0262, 0], ["La", "4a", 0, 0.3316, 0.0315], ["Rh", "4a", 0, 0.1022, 0.7553], ["Rh", "4a", 0, 0.2734, 0.5563], ["Rh", "4a", 0, 0.4477, 0.7905], ["Bi", "4a", 0, 0.0956, 0.3767], ["Bi", "4a", 0, 0.203, 0.834], ["Bi", "4a", 0, 0.2141, 0.2572], ["Bi", "4a", 0, 0.3782, 0.5082], ["Bi", "4a", 0, 0.4545, 0.1683]], "relaxed_in": "r²SCAN+rVV10", "starting_structure": "a calculated one from the Alexandria database"}, "values": {"sites": {"La1": {"Vzz_1e21_V_per_m2": 3.83, "asymmetry": 0.19, "isotope": "139La", "quadrupole_coupling_size_MHz": 19.1, "highest_NQR_line_MHz": 4.07}, "La2": {"Vzz_1e21_V_per_m2": 4.09, "asymmetry": 0.23, "isotope": "139La", "quadrupole_coupling_size_MHz": 20.4, "highest_NQR_line_MHz": 4.35}, "Rh1": {"Vzz_1e21_V_per_m2": 5.06, "asymmetry": 0.97}, "Rh2": {"Vzz_1e21_V_per_m2": 1.95, "asymmetry": 0.91}, "Rh3": {"Vzz_1e21_V_per_m2": 4.78, "asymmetry": 0.0}, "Bi1": {"Vzz_1e21_V_per_m2": 59.9, "asymmetry": 0.37, "Vzz_axis": "at 85° to its shortest bond (to Rh)", "isotope": "209Bi", "quadrupole_coupling_size_MHz": 611, "highest_NQR_line_MHz": 101}, "Bi2": {"Vzz_1e21_V_per_m2": -27.7, "asymmetry": 0.43, "Vzz_axis": "at 38° to its shortest bond (to Rh)", "isotope": "209Bi", "quadrupole_coupling_size_MHz": 283, "highest_NQR_line_MHz": 46.4}, "Bi3": {"Vzz_1e21_V_per_m2": 24.2, "asymmetry": 0.41, "Vzz_axis": "at 45° to its shortest bond (to Rh)", "isotope": "209Bi", "quadrupole_coupling_size_MHz": 247, "highest_NQR_line_MHz": 40.6}, "Bi4": {"Vzz_1e21_V_per_m2": -32.9, "asymmetry": 0.95, "Vzz_axis": "at 34° to its shortest bond (to Rh)", "isotope": "209Bi", "quadrupole_coupling_size_MHz": 335, "highest_NQR_line_MHz": 51.6}, "Bi5": {"Vzz_1e21_V_per_m2": 6.7, "asymmetry": 0.92, "Vzz_axis": "along c (towards a neighbouring Rh)", "isotope": "209Bi", "quadrupole_coupling_size_MHz": 68.4, "highest_NQR_line_MHz": 10.6}}}, "ground_state": {"method": "r²SCAN+rVV10", "program": "dft", "energy_above_hull_meV_per_atom": 35, "magnetic_order": "none"}, "notes_on_the_results": {"notes": ["By Löwdin's projections, Bi1's p orbital along the axis of Vzz holds 0.98 electrons, and the two across it 1.17 each on average; Bi2's p orbital along the axis of Vzz holds 1.12 electrons, and the two across it 1.01 each on average; Bi4's p orbital along the axis of Vzz holds 1.12 electrons, and the two across it 1.02 each on average. These counts move charge from anions to cations, so they compare only between sites with like neighbours, and to about 0.03 electron. In our tests an imbalance of under 0.2 electron followed the gradient poorly.", "At La1, La2, Rh1, Rh2 and Rh3, a coarser mesh of k-points may change the gradient by up to a quarter, or by 0.04 × 10²¹ V/m² where it is small.", "Where the asymmetry is near 1, Vzz's sign and axis say little."]}, "run_times": {"this_property": ["r²SCAN+rVV10 single point with electric field gradients, 2 runs (20 atoms, 800 eV cutoff): 8.9 min (288 k-points) and 10 min (450 k-points) on 16 vCPUs (Intel Xeon).", "r²SCAN+rVV10 single point (20 atoms, 288 k-points): 50 s on 16 vCPUs (AMD EPYC).", "Together these used 5.3 vCPU-hours."]}}